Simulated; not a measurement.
{"material": "amorphous C₃₅Si₃₅B₃₀ at 2.308 g/cm³", "nominal_atomic_percent": {"B": 30.0, "C": 35.0, "Si": 35.0}, "how_its_cells_were_made": "Learned potentials (NEPs) cooled 6 melts of about 100 atoms (starting temperature 3100 to 3300 K) at 7.1 to 120 K/ps, at the stated density. Of several coolings of each, the amorphous one of lowest energy was annealed by the learned potential PET-MAD. The amorphous ones were 6 from the NEP fitted to PBEsol. VASP, in r²SCAN+rVV10 without spin, then relaxed each glass's atoms at 0 K. Springs hindered gas molecules from forming while it was hot. The density is an input. So fast a quench leaves far more dangling bonds than a real film has, and the composition may really crystallise or unmix.", "cell": "Number 5 of 6. One cell's values scatter about the glass's.", "atoms_in_the_cell": {"B": 30, "C": 35, "Si": 35}, "structure": {"method": "A learned potential's quench, last relaxed in r²SCAN+rVV10 by our DFT code.", "cubic_cell_side_angstrom": 10.752, "positions_angstrom": {"B": [[8.04, 3.98, 9.61], [2.68, 1.0, 10.48], [9.59, 6.83, 9.31], [0.4, 2.73, 2.35], [10.3, 7.63, 4.82], [2.6, 7.37, 7.28], [6.55, 3.12, 3.46], [4.61, 2.96, 3.78], [5.37, 7.76, 6.82], [2.67, 9.54, 9.1], [9.73, 2.59, 3.29], [0.9, 0.89, 5.24], [9.21, 4.28, 0.22], [2.4, 4.92, 7.02], [2.5, 8.26, 5.01], [3.97, 5.89, 8.52], [1.42, 6.88, 5.41], [6.81, 9.05, 8.46], [0.17, 5.75, 7.27], [8.26, 3.44, 3.47], [5.1, 8.79, 5.38], [1.52, 7.96, 9.48], [2.11, 9.43, 1.02], [7.05, 3.46, 5.14], [3.99, 3.23, 5.35], [6.38, 9.08, 4.33], [4.54, 1.6, 5.07], [7.11, 4.59, 2.82], [5.7, 4.36, 4.17], [8.48, 5.15, 4.01]], "C": [[8.95, 3.04, 10.16], [2.66, 0.26, 9.19], [6.64, 5.52, 1.62], [8.13, 7.05, 10.03], [3.66, 9.15, 5.27], [1.41, 8.5, 2.09], [1.66, 0.38, 6.49], [3.07, 2.56, 10.34], [7.32, 10.09, 9.26], [2.09, 0.29, 1.0], [3.3, 4.33, 5.95], [0.85, 5.76, 2.07], [0.81, 8.52, 5.28], [8.07, 4.54, 5.43], [0.68, 2.63, 8.53], [3.75, 2.37, 2.57], [6.79, 8.13, 3.17], [1.59, 0.31, 3.95], [4.14, 6.84, 7.2], [4.95, 6.27, 9.79], [2.01, 8.55, 8.09], [9.39, 9.86, 3.23], [2.69, 8.68, 10.47], [5.55, 5.93, 4.39], [8.8, 7.93, 5.36], [6.72, 7.79, 7.67], [2.87, 4.75, 8.53], [9.57, 6.3, 7.81], [0.17, 7.42, 10.04], [9.89, 9.4, 7.94], [7.12, 4.62, 8.51], [4.01, 6.67, 1.68], [2.59, 6.78, 4.42], [9.28, 7.11, 1.89], [1.53, 6.22, 6.82]], "Si": [[0.2, 7.29, 1.16], [8.08, 8.94, 10.55], [8.38, 0.87, 6.15], [5.97, 3.23, 7.98], [9.78, 0.75, 2.45], [0.26, 0.33, 0.39], [0.82, 9.48, 6.98], [5.46, 1.23, 3.18], [7.4, 6.78, 4.48], [3.92, 3.21, 0.99], [3.73, 3.04, 8.56], [0.65, 9.46, 3.53], [6.28, 1.89, 6.16], [10.1, 6.19, 3.34], [2.09, 1.42, 7.94], [1.66, 3.8, 9.75], [10.07, 1.74, 9.51], [10.27, 9.22, 9.82], [8.28, 9.73, 4.8], [0.37, 4.26, 1.03], [3.94, 7.47, 0.04], [3.98, 5.98, 5.4], [8.25, 5.99, 0.78], [5.62, 6.77, 2.69], [10.15, 2.14, 5.24], [10.59, 3.58, 7.11], [2.33, 6.81, 2.61], [8.6, 4.75, 7.25], [2.02, 1.44, 2.51], [8.79, 7.93, 7.21], [6.69, 6.45, 9.01], [5.03, 5.26, 0.7], [8.31, 8.65, 2.15], [8.75, 0.14, 8.29], [3.07, 0.15, 5.22]]}}, "density": {"method": "It's an input.", "g_per_cm3": 2.31}, "pressure": {"method": "The static pressure at that density, in r²SCAN+rVV10 by our DFT code.", "known_error": "It was within 1.5 GPa of VASP's in 19 films. It depends on the quench, and isn't a prediction of a deposited film's stress.", "gpa": -3.2}, "thermal_conductivity": {"method": "Calculated by the harmonic theory of Allen and Feldman, in r²SCAN+rVV10 without spin, by our plane-wave PAW DFT code. That relaxed the cell's atoms again at its volume, to 0.003 eV/Å, and found its force constants by perturbation theory, at 500 eV and the k-point (¼, ¼, ¼). They were interpolated to 4×4×4 wavevectors, with the long-ranged forces of the Born charges. A mode's diffusivity sums its couplings to the others by the heat flux, and we gave that sum's delta function a Gaussian's standard deviation of 1.7 meV, which is four spacings of the lower half of the modes. The modes have Bose–Einstein statistics, and the structure is frozen at every temperature. Anharmonicity, the long free paths of sound waves, any electrons' heat and a film's interfaces are left out.", "known_error": "It failed its check, and can read far too low. For 17 films of silicon nitride, silicon and carbon at room temperature, it gave a median 0.7 of the measured value, and 0.4 to 1.0 for eight in ten. It told them apart no better than one constant does. Hydrogenated silicon came out at a third of the measured value, and a bulk diamond-like carbon at under a tenth. Three carbon films read 0.8 to 1.5 at room temperature, and 0.4 to 0.9 at 100 K.", "cautions": ["Some of these results are doubtful; see the notes after them."], "at_300_k_w_per_m_k": 1.0, "along_x_y_and_z_at_300_k_w_per_m_k": [0.984, 0.918, 1.11], "by_temperature_w_per_m_k": {"100 K": 0.417, "150 K": 0.646, "200 K": 0.809, "250 K": 0.923, "300 K": 1.0, "400 K": 1.1, "500 K": 1.16, "600 K": 1.19}, "notes_on_the_results": {"cautions": ["In this cell, halving or doubling the Gaussian changes the value at 100 K by 18%."]}}, "dielectric_response": {"method": "Perturbation theory in r²SCAN+rVV10 by our DFT code, on a shifted 2×2×2 mesh, with the ions' part from the harmonic modes at Γ. One soft mode can dominate that part in a cell.", "known_error": "These weren't checked against measurements, and defect levels in a quenched cell's gap can inflate them. In 16 cells the electronic constant was a median 7% above that of a method in VASP, and the static one 11%.", "electronic_dielectric_constant": 11.1, "static_dielectric_constant": 14.4, "mean_born_charges_e": {"B": 0.58, "C": -2.4, "Si": 1.9}}, "run_times": ["r²SCAN+rVV10 relaxation, perturbation theory with a field and Allen–Feldman sums in our DFT code (100 atoms): 645 s on 16 vCPUs (Intel Xeon)."]}